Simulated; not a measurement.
{"formula": "Y2CuAu4Al3", "space_group": "P-4m2", "property": "Mössbauer parameters", "of": {"nucleus": "197Au"}, "method": {"name": "r²SCAN", "program": "dft", "known_error": "Those of linear gold(I) were 11 to 38% too small, and those of square-planar gold(III) up to 1.9 mm/s off, most of all where the measured one is near zero."}, "notes": ["Spin–orbit coupling is left out, which can move the gradients at and beside Au. In our tests it moved some heavy elements' by next to nothing, and Bi's in Bi₂Se₃ by over half.", "The line was fitted to shifts from −1.47 to +2.45 mm/s, so one outside that range may be further off."], "values": {"sites": {"Au1": {"isomer_shift_mm_per_s": null, "quadrupole_splitting_mm_per_s": -1.04, "Vzz_1e21_V_per_m2": -9.84, "asymmetry": 0, "Vzz_axis": "along c"}, "Au2": {"isomer_shift_mm_per_s": null, "quadrupole_splitting_mm_per_s": -1.08, "Vzz_1e21_V_per_m2": -10.2, "asymmetry": 0, "Vzz_axis": "along c"}, "Au3": {"isomer_shift_mm_per_s": null, "quadrupole_splitting_mm_per_s": -0.88, "Vzz_1e21_V_per_m2": -8.26, "asymmetry": 0.01, "Vzz_axis": "at right angles to c"}}}, "structure": {"cell": {"a": 4.289, "c": 10.464}, "sites": [["Y", "2g", 0, 0.5, 0.2442], ["Cu", "1a", 0, 0, 0], ["Au", "1c", 0.5, 0.5, 0.5], ["Au", "1d", 0, 0, 0.5], ["Au", "2g", 0, 0.5, 0.8657], ["Al", "1b", 0.5, 0.5, 0], ["Al", "2g", 0, 0.5, 0.6325]], "relaxed_in": "r²SCAN", "starting_structure": "a calculated one from the Alexandria database"}, "ground_state": {"method": "r²SCAN", "program": "dft", "energy_above_hull_meV_per_atom": 70, "magnetic_order": "none"}, "notes_on_the_results": {"notes": ["The parameters are for atoms at rest. Velocities are for the γ ray of 77.3 keV. The splitting has the sign of eQVzz, for the ground level's tabulated quadrupole moment Q of +547 mb (Stone, IAEA, INDC(NDS)-0833, 2021). A site's number counts its element's sites in the structure's order.", "At Au1 the isomer shift comes out as +3.92 mm/s.", "At Au2 the isomer shift comes out as +3.96 mm/s.", "At Au3 the isomer shift comes out as +5.45 mm/s.", "By Löwdin's projections in the DFT code, Au1's d orbitals hold 9.60 electrons, and dxy + dx²−y² − (dxz + dyz)/2 − dz² is +0.02, with z along the axis of Vzz; Au2's d orbitals hold 9.59 electrons, and dxy + dx²−y² − (dxz + dyz)/2 − dz² is +0.02, with z along the axis of Vzz; Au3's d orbitals hold 9.58 electrons, and dxy + dx²−y² − (dxz + dyz)/2 − dz² is +0.02, with z along the axis of Vzz. These counts move charge from anions to cations, so they compare only between sites with like neighbours, and to about 0.03 electron. A positive imbalance makes Vzz more positive, but uneven p orbitals, which aren't counted, often outweigh it.", "The isomer shift is against a source in Pt, from the density at the nucleus by a straight line that is fitted to the measured shifts of 12 sites. It misses those by nearly a fifth of their range, so the shift isn't given as a value."]}, "run_times": {"this_property": ["r²SCAN single point with electric field gradients (10 atoms, 2,000 k-points): 3.3 min on 4 vCPUs (Intel Xeon).", "r²SCAN single point with electric field gradients on a coarser k-mesh as a check (10 atoms, 968 k-points): 39 s on 4 vCPUs (Intel Xeon).", "r²SCAN single point (10 atoms, 432 k-points): 27 s on 4 vCPUs (AMD EPYC).", "Together these used 18 vCPU-minutes."]}}